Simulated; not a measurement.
{"formula": "CaAu2", "space_group": "Imma", "property": "shifts of the vibrations at Γ with pressure", "method": {"name": "harmonic modes at Γ, from force constants by perturbation theory in r²SCAN, in cells with 2% less and more volume, with the shape and atoms relaxed", "program": "The DFT code, with our own scripts for the modes and their slopes", "known_error": "In our only test on a metal, Sb, the slope was nearly twice the measured one, while in 14 insulators without moments, half of 62 measured slopes, all under 10 cm⁻¹ per GPa, were met within 0.4."}, "notes": ["A Grüneisen parameter is −d ln ν/d ln V, and a slope is that times the frequency over the bulk modulus, both at zero pressure and 0 K.", "Under 50 cm⁻¹ neither a Grüneisen parameter nor a slope counts as a value, since a small error in the forces can change them much.", "In our tests, two codes' Grüneisen parameters differed by up to 0.15 for lines above 170 cm⁻¹, and mostly by up to 0.4 for those from 90 to 150, and none under 90 was compared. For a line near 90 cm⁻¹ that pressure softens fast, they were −5.9 and −4.4.", "In our tests on 20 non-magnetic metals in r²SCAN, 1.5 times the k-points along each axis changed the highest line's Grüneisen parameter by 3% or less in 18, and by 10 and 14% in the other two.", "The k-points can move a metal's low modes far: in our tests a denser mesh raised one by half in one metal, and made a large imaginary one real in another.", "The values leave out spin–orbit coupling."], "caution": "Some of these results are doubtful; see the notes after them.", "values": {"highest_mode_slope_cm-1_per_GPa": 5.6, "highest_mode_gruneisen_parameter": 2.01, "least_gruneisen_parameter_of_modes_from_50_cm-1": 1.6, "modes": [{"frequency_cm-1": 40, "symmetry": "B1g", "allowed_in": "Raman", "gruneisen_parameter": null, "slope_cm-1_per_GPa": null, "kinetic_energy_and_motion": "Au 100%"}, {"frequency_cm-1": 48, "symmetry": "B3g", "allowed_in": "Raman", "gruneisen_parameter": null, "slope_cm-1_per_GPa": null, "kinetic_energy_and_motion": "Au 100%"}, {"frequency_cm-1": 59, "symmetry": "B1u", "allowed_in": "infrared", "gruneisen_parameter": 4.6, "slope_cm-1_per_GPa": 3.8, "kinetic_energy_and_motion": "Au 98%"}, {"frequency_cm-1": 59, "symmetry": "Ag", "allowed_in": "Raman", "gruneisen_parameter": 3.3, "slope_cm-1_per_GPa": 2.7, "kinetic_energy_and_motion": "Au 90%"}, {"frequency_cm-1": 83, "symmetry": "B2u", "allowed_in": "infrared", "gruneisen_parameter": 1.6, "slope_cm-1_per_GPa": 1.9, "kinetic_energy_and_motion": "Au 97%"}, {"frequency_cm-1": 114, "symmetry": "B3g", "allowed_in": "Raman", "gruneisen_parameter": 1.6, "slope_cm-1_per_GPa": 2.6, "kinetic_energy_and_motion": "Au 98%"}, {"frequency_cm-1": 125, "symmetry": "B2g", "allowed_in": "Raman", "gruneisen_parameter": 2.0, "slope_cm-1_per_GPa": 3.5, "kinetic_energy_and_motion": "Au 98%"}, {"frequency_cm-1": 127, "symmetry": "B1u", "allowed_in": "infrared", "gruneisen_parameter": 2.7, "slope_cm-1_per_GPa": 4.8, "kinetic_energy_and_motion": "Ca 88%"}, {"frequency_cm-1": 129, "symmetry": "Au", "allowed_in": "neither Raman nor infrared", "gruneisen_parameter": 1.8, "slope_cm-1_per_GPa": 3.2, "kinetic_energy_and_motion": "Au 100%"}, {"frequency_cm-1": 136, "symmetry": "Ag", "allowed_in": "Raman", "gruneisen_parameter": 2.0, "slope_cm-1_per_GPa": 3.8, "kinetic_energy_and_motion": "Au 68%, Ca 32%"}, {"frequency_cm-1": 136, "symmetry": "B2u", "allowed_in": "infrared", "gruneisen_parameter": 2.6, "slope_cm-1_per_GPa": 4.9, "kinetic_energy_and_motion": "Ca 88%"}, {"frequency_cm-1": 140, "symmetry": "B3u", "allowed_in": "infrared", "gruneisen_parameter": 2.6, "slope_cm-1_per_GPa": 5.1, "kinetic_energy_and_motion": "Ca 91%"}, {"frequency_cm-1": 142, "symmetry": "Ag", "allowed_in": "Raman", "gruneisen_parameter": 2.4, "slope_cm-1_per_GPa": 4.7, "kinetic_energy_and_motion": "Ca 58%, Au 42%"}, {"frequency_cm-1": 146, "symmetry": "B2g", "allowed_in": "Raman", "gruneisen_parameter": 2.0, "slope_cm-1_per_GPa": 4.1, "kinetic_energy_and_motion": "Ca 98%"}, {"frequency_cm-1": 203, "symmetry": "B3g", "allowed_in": "Raman", "gruneisen_parameter": 2.01, "slope_cm-1_per_GPa": 5.6, "kinetic_energy_and_motion": "Ca 98%"}], "bulk_modulus_GPa": 72, "percent_change_of_axes_for_1_percent_of_volume": {"a": 0.22, "b": 0.57, "c": 0.2}}, "structure": {"cell": {"a": 4.599, "b": 7.076, "c": 8.244}, "sites": [["Ca", "4e", 0, 0.25, 0.0423], ["Au", "8h", 0, 0.04, 0.6608]], "relaxed_in": "r²SCAN", "starting_structure": "a measured one from the Crystallography Open Database"}, "ground_state": {"method": "r²SCAN", "program": "dft", "energy_above_hull_meV_per_atom": 0, "magnetic_order": "none"}, "notes_on_the_results": {"notes": ["If it's really a metal, free electrons largely hide the infrared lines.", "A separate calculation of its harmonic spectrum, by frozen waves, found no imaginary mode at its own wavevectors.", "The remaining notes are on the crystal's structure and ground state.", "Learned potentials relaxed some other structures of this formula and put them higher, and DFT didn't calculate them, so one may still be lower."]}, "run_times": {"this_property": ["r²SCAN relaxation in a fixed cell, 6 runs (6 atoms, 648 k-points): from 7 s (1 step) to 21 s (4 steps) on 16 vCPUs (AMD EPYC), summing to 80 s.", "r²SCAN DFPT Γ-point phonons with their ground state, 3 runs (6 atoms, 648 k-points): 4.5 to 4.7 min each on 16 vCPUs (AMD EPYC), summing to 14 min.", "Together these used 4.0 vCPU-hours."]}}